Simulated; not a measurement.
{"formula": "Al2Mo3O12", "space_group": "P2_1/c", "property": "the electronic and static permittivities, Born charges and optical vibrations at Γ", "method": {"name": "the dielectric response, starting from the crystal as relaxed in PBE+D3", "program": "Our DFT code and perhaps", "run_in": "PBE+D3", "as_run": ["Our DFT code calculated the response to a field by perturbation theory in PBE+D3, for the relaxed crystal."], "by_quantity": ["birefringence: PBE+D3, of the electrons alone, at long wavelengths; in size", "refractive index: PBE+D3, of the electrons alone, at long wavelengths"], "in_general": "Perturbation theory gives the electronic permittivity and, except in most magnets, the Born charges. Where it can't take the ground state's functional, another stands in. Harmonic vibrations give the ions' part. Against measurements, r²SCAN's electronic permittivity was typically 5% off (HSE06's 2%), at worst 31% high or 66% low, and the top frequency 3%. Across 120 crystals, r²SCAN's static permittivity was typically 4% off below 20, and 21% above. Our DFT code gives the electrons' response and force constants. A repeat uses VASP. Our own scripts take slopes where runs give only forces or Berry phases, impose symmetry and sum rules, find the modes, and apply Gonze and Lee's formulas."}, "caution": "Some of these results are doubtful; see the notes after them.", "structure": {"cell": {"a": 15.459, "b": 9.045, "c": 15.407, "beta": 109.27}, "sites": [["Al", "4e", 0.0473, 0.0402, 0.1754], ["Al", "4e", 0.1848, 0.0264, 0.5665], ["Al", "4e", 0.3184, 0.5346, 0.4374], ["Al", "4e", 0.4178, 0.5181, 0.8111], ["Mo", "4e", 0.0191, 0.7456, 0.0164], ["Mo", "4e", 0.1358, 0.126, 0.7756], ["Mo", "4e", 0.2141, 0.6285, 0.862], ["Mo", "4e", 0.2509, 0.1124, 0.1104], ["Mo", "4e", 0.3842, 0.6145, 0.2342], ["Mo", "4e", 0.4874, 0.2473, 0.4934], ["O", "4e", 0.0015, 0.6086, 0.5852], ["O", "4e", 0.0223, 0.6871, 0.4088], ["O", "4e", 0.0495, 0.5003, 0.2796], ["O", "4e", 0.0718, 0.1181, 0.503], ["O", "4e", 0.0949, 0.1896, 0.2652], ["O", "4e", 0.1231, 0.6537, 0.0735], ["O", "4e", 0.1226, 0.6003, 0.758], ["O", "4e", 0.1438, 0.0731, 0.1242], ["O", "4e", 0.17, 0.0863, 0.6798], ["O", "4e", 0.1948, 0.5344, 0.9544], ["O", "4e", 0.2341, 0.1141, 0.8754], ["O", "4e", 0.228, 0.6792, 0.3829], ["O", "4e", 0.2472, 0.2074, 0.5642], ["O", "4e", 0.2734, 0.5208, 0.5367], ["O", "4e", 0.2961, 0.5638, 0.1327], ["O", "4e", 0.3171, 0.5629, 0.8506], ["O", "4e", 0.3381, 0.1032, 0.2186], ["O", "4e", 0.3615, 0.553, 0.3337], ["O", "4e", 0.3927, 0.69, 0.7366], ["O", "4e", 0.4099, 0.108, 0.9921], ["O", "4e", 0.4032, 0.6835, 0.4995], ["O", "4e", 0.4449, 0.1457, 0.3908], ["O", "4e", 0.4873, 0.5319, 0.2335], ["O", "4e", 0.4993, 0.6331, 0.9095]], "relaxed_in": "PBE+D3", "starting_structure": "a measured one from the Crystallography Open Database"}, "values": {"electronic_permittivity": 3.25, "static_permittivity": null, "refractive_index": 1.803, "birefringence": 0.024, "lowest_optical_vibration_at_Γ_in_cm⁻¹": null, "highest_vibration_at_Γ_without_the_longitudinal_shift_in_cm⁻¹": null, "highest_vibration_at_Γ_with_the_longitudinal_shift_in_cm⁻¹": null}, "notes_on_the_results": {"notes": ["Our DFT code calculated the response to a field by perturbation theory in PBE+D3, for the relaxed crystal.", "Electronic permittivity ε∞, with the ions held: 3.25 along b, and from 3.20 to 3.29 in the plane of a and c, with a mean of 3.25. Well below the gap and above the vibrations, the mean gives a refractive index of 1.803, and the birefringence is 0.024.", "Born charges in e, as means over directions, with their range over an element's sites: Al +4.32 to +4.50, Mo +3.62 to +3.82, O −1.83 to −1.57.", "The run for the vibrations at Γ was stopped at our time limit, so neither they nor the static permittivity are given."], "on_the_method": {"caveats": ["D3's coefficients change steeply with this crystal's size, which may have given it a false cell, energy, modulus or magnetic order."]}}, "run_times": {"this_calculation": ["Our DFT code, PBE+D3 DFPT Γ-point phonons, permittivity and Born charges with their ground state, unfinished (136 atoms, 9 k-points): 20 h on 16 vCPUs (AMD EPYC).", "Our DFT code, PBE+D3 DFPT permittivity and Born charges with their ground state (136 atoms, 9 k-points): 72 min on 16 vCPUs (Intel Xeon).", "Together these used 339 vCPU-hours."]}}